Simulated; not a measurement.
{"formula": "K2InPuF8", "space_group": "I-4m2", "property": "effective masses", "method": {"name": "r²SCAN without spin–orbit coupling or phonons, as the bare bands' conductivity masses, averaged over each edge's carriers at 300 K", "program": "The DFT code and BoltzTraP2 26.3.1"}, "notes": ["A carrier's mass is the harmonic mean over directions.", "The distance to the next band is the least at one k-point, among the states within 0.1 eV of the edge.", "The masses are averaged over magnetic domains.", "A density-of-states mass is that of one band with both spins which would hold as many carriers.", "The moments are held in their order, which a real crystal may have lost at 300 K. Another order, even of nearly the same energy, can halve or double a heavy mass.", "Values are capped at 50 mₑ. A heavier mass is only rough, and the interpolation's noise can make it far too light.", "In reality an actinide's 5f bands are much changed by spin–orbit coupling and by correlation, which are left out, so the figures for any edge that is made of them are only a rough guide.", "Coordinates of k are in the reciprocal axes of the conventional cell.", "The remaining notes are on the crystal's structure and ground state.", "A partly filled 5f shell has several states in r²SCAN, and a calculation can end in one that is up to 0.1 eV per atom above the lowest, with another gap and another ranking of the magnetic orders.", "r²SCAN puts the filled 5f levels of plutonium too high and the empty ones too low, so the real gap may be much wider than r²SCAN's, as it was by 1.5 to 2 eV in our tests of three dioxides.", "With spin–orbit coupling a gap in r²SCAN is usually too narrow, so it needn't be nearer the real one than the gap without.", "r²SCAN can choose the wrong magnetic order, or give one to a crystal that really has none."], "caution": "Some of these results are doubtful; see the notes after them.", "structure": {"cell": {"a": 5.804, "c": 10.801}, "sites": [["K", "2a", 0, 0, 0], ["K", "2c", 0, 0.5, 0.25], ["In", "2b", 0, 0, 0.5], ["Pu", "2d", 0, 0.5, 0.75], ["F", "16j", 0.2082, 0.2355, 0.6203]], "relaxed_in": "r²SCAN", "starting_structure": "a calculated one from the Alexandria database"}, "values": {"electron_mass_mₑ": "over 50", "electron_masses_by_direction_mₑ": {"in the ab plane": "over 50", "along c": "over 50"}, "electron_density_of_states_mass_mₑ": 18, "effective_density_of_conduction_states_at_300_K_per_cm3": 1.9e+21, "conduction_bottom_at": "zone-boundary point k = (0.5, 0.5, 0)", "distance_to_the_next_conduction_band_of_its_spin_eV": 0.02, "distance_to_the_conduction_bottom_of_the_other_spin_eV": 0.06, "hole_mass_mₑ": "over 50", "hole_masses_by_direction_mₑ": {"in the ab plane": "over 50", "along c": "over 50"}, "hole_density_of_states_mass_mₑ": 25, "effective_density_of_valence_states_at_300_K_per_cm3": 3.2e+21, "valence_top_at": "zone-boundary point k = (0, 0, 1)", "distance_to_the_next_valence_band_of_its_spin_eV": 0.21, "distance_to_the_valence_top_of_the_other_spin_eV": "over 3"}, "ground_state": {"method": "r²SCAN", "program": "dft", "energy_above_hull_meV_per_atom": 68, "magnetic_order": "ferromagnetic", "kind_of_order_is_decided_in_this_method": false}, "notes_on_the_results": {"notes": ["Electrons, whose edge lies at the zone-boundary point k = (0.5, 0.5, 0): 88 mₑ in the ab plane and 140 along c, with a harmonic mean of 100. Their density-of-states mass, that of one band with both spins which would hold as many carriers as all their valleys do, is 17.8 mₑ. At the edge's own wavevector, the next band of its spin lies 0.36 eV higher. Among the states within 0.1 eV of the edge, that vertical distance falls to about 0.02 eV. The other spin's edge lies about 0.06 eV higher.", "Holes, whose edge lies at the zone-boundary point k = (0, 0, 1): 330 mₑ in the ab plane and 2700 along c, with a harmonic mean of 470. Their density-of-states mass, that of one band with both spins which would hold as many carriers as all their valleys do, is 25.2 mₑ. At the edge's own wavevector, the next band of its spin lies 0.33 eV lower. Among the states within 0.1 eV of the edge, that vertical distance falls to about 0.21 eV. The other spin's edge lies about 4.45 eV lower.", "HSE06 puts the conduction bottom at Γ, so the electrons' masses may differ from these.", "The gap of these bands, 1.01 eV, is well under HSE06's, 2.91, so their edges may be other states than the real ones, or have other shapes.", "The remaining notes are on the crystal's structure and ground state.", "The ground state's moments on plutonium are the spins alone, without the orbital moments that spin–orbit coupling brings. The real moments on plutonium, and their order, may be quite different, or they may vanish.", "The magnetic order is undecided, since the lowest states are too close to rank with confidence.", "A distortion to a lower symmetry strains the crystal by up to 1.4% and shifts atoms by up to 0.07 Å, which is averaged out in the structure that is given."], "on_the_method": {"known_error": "We have no test on magnets or on bands as narrow as its electrons' and holes', whose masses depend strongly on the functional, and whose real carriers often hop as small polarons."}}, "run_times": {"this_property": ["r²SCAN single point with band energies, 5 runs (12 atoms, 200 k-points, spin-polarised): from 23 s (bands at 58 k-points) to 58 s (bands at 320 k-points) on 16 vCPUs, summing to 3.7 min.", "BoltzTraP2, band interpolation and Boltzmann transport (12 atoms, 7 bands, 160 irreducible k-points): 5 s on 4 vCPUs (AMD EPYC).", "Together these used 60 vCPU-minutes."]}}